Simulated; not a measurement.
{"formula": "Ag2AuF8", "space_group": "C2/m", "property": "optical response and colour of a metal", "method": {"name": "r²SCAN", "program": "dft", "known_error": "In our tests on 21 metals, its reflectance near 633 nm missed the measured one by 4 percentage points in the median, but by 19 to 28 in copper, TiN and AuAl₂, and in an earlier test by 38 in VN."}, "notes": ["The spectrum is that of independent particles, without local fields or spin–orbit coupling. The free electrons' damping isn't calculated, but taken as 0.1 eV. The transitions between bands are smeared by 0.1 eV, and their lifetimes, which would smooth peaks and dips, are left out.", "A reflectance is a flat surface's at normal incidence, and the colour is that of its mirror reflection in daylight. They and ε are means over polarisations. The film is free-standing and has that mean ε, and the sunlight is AM1.5G. The sphere is far smaller than the wavelength, and a value for a range is a mean over photon energy.", "The lowest plasmon is taken as the first energy at which ε₁ rises through zero with an ε₂ under 2, or under 5 if that zero is sharp. The strongest peak of energy loss can lie far higher."], "caution": "The crystal's structure or ground state is in some doubt; see the notes after the results.", "structure": {"cell": {"a": 10.054, "b": 7.391, "c": 4.304, "beta": 93.22}, "sites": [["Ag", "4i", 0.3761, 0, 0.7346], ["Au", "2a", 0, 0, 0], ["F", "4i", 0.1625, 0, 0.7623], ["F", "4i", 0.3927, 0, 0.2402], ["F", "8j", 0.0882, 0.1919, 0.2431]], "relaxed_in": "r²SCAN", "starting_structure": "a calculated one from the Alexandria database"}, "values": {"unscreened_plasma_energy_of_free_electrons_eV": 2.09, "least_unscreened_plasma_energy_over_polarisations_eV": 0.91, "polarisation_of_plasmon_and_onset": "in the direction in which the crystal conducts best", "lowest_plasmon_eV": 3.05, "interband_onset_eV": null, "width_of_clear_window_above_plasmon_eV": 2.12, "reflectance_percent": {"450 nm": 34, "550 nm": 62, "633 nm": 48, "650 nm": 48}, "permittivity_at_633_nm": {"ε1": -3.1, "ε2": 11}, "interband_ε2": {"0.5 eV": 10, "0.75 eV": 3.3, "1 eV": 2.6, "1.25 eV": 9.3, "1.5 eV": 12, "2 eV": 9.9, "3 eV": 1.4, "5 eV": 0.68}, "plasmonic_quality_−ε1/ε2_at_633_nm": 0.29, "colour_CIELAB": {"L*": 80, "a*": -18, "b*": 23, "C*": 29}, "sunlight_absorbed_by_an_opaque_piece_percent": 56, "daylight_through_a_10_nm_film_percent": 59, "width_of_hyperbolic_range_eV": 0.65, "absorption_of_a_small_sphere_in_water_um2_per_um3": {"400 to 700 nm": 49, "700 to 1350 nm": 9.9}, "mean_interband_ε2_from_800_to_2500_nm": 7.1}, "ground_state": {"method": "r²SCAN", "program": "dft", "energy_above_hull_meV_per_atom": 44, "magnetic_order": "none"}, "notes_on_the_results": {"notes": ["The free electrons' plasma energy is 2.09 eV (3.1 at 3° from c, 1.6 nearly perpendicular to the bc plane and 0.9 along b). The plasmon is given for light polarised in the direction in which the crystal conducts best. That polarisation's ε₁ first rises through zero at 1.12 eV, but with an ε₂ of 4.1 that is too damped to count as a plasmon. With such a loss a zero counts only if its width is under a fifth of its energy, and this one's width is 0.40 eV. The lowest zero that is sharp, or has little loss, is the plasmon at 3.05 eV.", "Up to 8 eV, the mean ε₂ of the transitions between bands has local peaks of 13 at 1.4 eV, 1.4 at 4.6 eV and 4.2 at 6.4 eV. For light polarised in the direction in which the crystal conducts best, the ε₂ of the transitions between bands is already over 1 at 0.3 eV, the lowest energy that is looked at, so no onset is given. But it falls under 1 higher up. Counting only energies below 5 eV, it stays there longest from 2.82 eV, and that stretch ends at 5.17 eV. It stays under 1 from the plasmon up to 5.17 eV, which is a clear window of 2.12 eV.", "At 633 nm, by axis, ε is −6.6 + 9.0i at 15° from a, −2.8 + 18i along b and 0.08 + 5.0i at 18° from c. Depending on the polarisation, the reflectance runs from 31 to 59%, a contrast of 27 points by the unrounded values.", "Between 0.5 and 5 eV, a small sphere of it in water absorbs with its most prominent peak at 2.44 eV, where its cross-section for each volume is 121 μm² per μm³ and ε is −3.4 + 1.1i for the polarisation that absorbs most. The sphere's plasmon needs ε₁ near −3.5 and a small ε₂.", "From 0.40 eV to 1.05 eV the crystal is hyperbolic: ε₁ is negative for one polarisation and positive for another, and in both larger in size than ε₂. The loss matters least at 0.84 eV, where ε is −9.7 + 3.5i along c and 8.1 + 1.8i along b. Its lower end is set by the positive ε₁, and just beyond it ε is 5.7 + 5.8i along b. Its upper end is set by the negative ε₁, and just beyond it ε is −2.1 + 2.2i nearly perpendicular to the ab plane.", "The remaining notes are on the crystal's structure and ground state.", "The ground state's Fermi level lies about 0.4 eV below a gap of about 0.3 eV, with 1 hole between them for every 11 atoms.", "By the formula's charges, there are holes on its Ag or its anions, which r²SCAN may spread too far. So the real crystal may have moments or a gap, as most other salts with such holes do in our calculations."]}, "run_times": {"this_property": ["r²SCAN single point with independent-particle optics (11 atoms, 360 k-points, 50 empty bands): 7.1 min on 16 vCPUs (AMD EPYC)."]}}